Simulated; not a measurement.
{"formula": "Rb3K2UO6", "space_group": "C2/m", "property": "refractive index and optical absorption", "method": {"name": "r²SCAN by independent particles, moved to HSE06's gap, without excitons, local fields, phonons or spin–orbit coupling", "program": "dft", "known_error": "We have no test on magnets, and in our tests on 54 other crystals with direct gaps over 1.2 eV, it missed the refractive index measured below the gap by 3% on average."}, "notes": ["Spin–orbit coupling, which is left out, may change the gap and this spectrum.", "The onsets share the error of HSE06's gap. We have no test on such magnets, and in our tests on 44 magnetic insulators of 3d metals HSE06 missed the measured gap by 0.7 eV on average.", "The remaining notes are on the crystal's structure and ground state.", "By the formula's charges, its anions' p bands have holes, which r²SCAN tends to spread too far. A real crystal would probably trap those, on single anions or between two, and so have a wider gap.", "r²SCAN can choose the wrong magnetic order, or give one to a crystal that really has none."], "caution": "Some of these results are doubtful; see the notes after them.", "structure": {"cell": {"a": 6.547, "b": 11.222, "c": 6.717, "beta": 108.83}, "sites": [["Rb", "2a", 0, 0, 0], ["Rb", "4g", 0, 0.3251, 0], ["K", "4h", 0, 0.1657, 0.5], ["U", "2d", 0, 0.5, 0.5], ["O", "4i", 0.3141, 0, 0.6972], ["O", "8j", 0.1922, 0.3718, 0.6939]], "relaxed_in": "r²SCAN", "starting_structure": "a calculated one from the Alexandria database"}, "values": {"refractive_index_at_long_wavelengths": 2.04, "electronic_permittivity": 4.16, "refractive_index_at_589_nm": 1.98, "refractive_index_at_589_nm_by_polarisation": {"along b": 1.8, "along a": 1.83, "perpendicular to the ab plane": 2.31}, "birefringence_at_long_wavelengths": 0.044, "birefringence_at_589_nm": 0.507, "abbe_number": null, "onset_of_direct_absorption_at_1_per_μm_eV": 1.04, "onset_above_band_gap_eV": 0.02, "onset_of_direct_absorption_at_10_per_μm_eV": 1.31, "direct_absorption_at_589_nm_per_μm": 0, "efficiency_of_an_ideal_solar_cell_0.5_μm_thick_by_direct_absorption_percent": 19.9}, "ground_state": {"method": "r²SCAN", "program": "dft", "energy_above_hull_meV_per_atom": 39, "magnetic_order": "antiferromagnetic", "kind_of_order_is_decided_in_this_method": false}, "notes_on_the_results": {"notes": ["Every transition is moved up by 0.78 eV, which makes the least direct gap 1.04 eV, as in HSE06. That is also its band gap, to within 0.02 eV.", "The transition across r²SCAN's least direct gap is forbidden or nearly so: its Kane energy 2|p|²/m is under 0.01 eV. No transition at that point up to 3.0 eV higher has a mean Kane energy of 1 eV.", "The polarisations' onsets lie close together: their spread, from where one reaches 1 per μm to where all do, is 0.02 eV.", "Up to 8 eV, the mean ε₂, smoothed by 0.1 eV, has 6 peaks, of which the lowest in energy and the most prominent are 3.1 at 1.3 eV, 4.6 at 3.5 eV, 3.6 at 4.8 eV and 4.2 at 6.9 eV.", "The mean index doesn't rise from 656 nm to 486, where it is 1.84 and 1.71, so it has no Abbe number.", "The mean indices, the absorption, its onsets and the efficiency are from n and k averaged over the three principal polarisations, whose permittivities are the eigenvalues of the complex tensor. The electronic permittivity is the mean of those eigenvalues in the static limit, and so needn't be the mean index squared.", "Sunlight (AM1.5G) offers 47.0 mA/cm² above the band gap of 1.02 eV, of which a film 500 nm thick on a mirror, with no reflection at its front, absorbs 30.0. With only the radiative loss of a perfect absorber with that gap, a film's efficiency would be 19.9%. That is as uncertain as the absorption near the edge.", "The shift exceeds the gap that it corrects, so the strength of the absorption near the edge is uncertain. Where that absorption is strong, the index is uncertain too, even at long wavelengths. In a magnet one shift for all transitions is crude, and those within an ion's own shell, which colour many such crystals, are missing. With uranium, spin–orbit coupling could lower the edge by anything from almost nothing to about 1.2 eV, and no value from this spectrum is corrected for that. If p, d or f levels of uranium form a band edge, spin–orbit coupling mixes them, which can brighten a weak or forbidden transition, though not one that parity forbids. r²SCAN misplaces the f levels of uranium, so the transitions from or to them are unreliable.", "The remaining notes are on the crystal's structure and ground state.", "The magnetic order is undecided, since the lowest states are too close to rank with confidence. Each spin is spread over several atoms or lies between them. The spin density's absolute value adds up to 1.22 μB per formula unit, and the moments within atomic spheres, without their signs, to 0.88. The state that counts as parallel spins has a net moment of 1.00 μB per formula unit.", "A further run with spin–orbit coupling ended with markedly other moments than the ground state's, which may or may not be the coupling's doing."]}, "run_times": {"this_property": ["HSE06 single point with band energies (24 atoms, 16 k-points, bands at 1 k-point, spin-polarised): 12 min on 16 vCPUs (Intel Xeon).", "r²SCAN single point with independent-particle optics (24 atoms, 96 k-points, 115 empty bands, k·p interpolation between the k-points, spin-polarised): 30 min on 16 vCPUs (Intel Xeon).", "r²SCAN single point with independent-particle optics (24 atoms, 96 k-points, 1 k-point for the optics, 53 empty bands, spin-polarised): 3.7 min on 4 vCPUs (Intel Xeon).", "Together these used 11 vCPU-hours."]}}